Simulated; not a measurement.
{"formula": "BaCaMgSbAs", "space_group": "Cmc2_1", "property": "relaxed structure and formation energy", "method": {"name": "r²SCAN+rVV10", "program": "dft", "known_error": "On compounds with a large volume per atom in our tests, it missed measured formation enthalpies by 0.06 eV per atom and volumes by 1.7% on average. Its competing phases and elements may have used any of our builds. Put on one zero, their energies agreed within 0.13 meV per atom in nine of ten, but about one magnetic run in fifty ended in another state."}, "notes": ["A learned potential took the relaxation's first steps, and DFT finished it. No distortion of lower symmetry was looked for, except any that an order of spins or orbitals brings, so the crystal may be unstable against one.", "The values with spin–orbit coupling rest on a further run, with no atom moved. All the others leave it out.", "The hull is built from a list of measured and predicted phases of these elements, in the same method. Most of those were relaxed by a learned potential and then loosely by DFT, which in a few left the potential's cell as it was.", "Our list of phases has no other structure of this formula, so none was compared.", "Without spin–orbit coupling, a narrow gap in r²SCAN+rVV10 of a compound of Sb, Te, Hg or Tl can be too wide as well as too narrow."], "values": {"formation_energy_eV_per_atom": -1.234, "energy_above_hull_meV_per_atom": 8, "cohesive_energy_eV_per_atom": 3.66, "band_gap_eV": 0.89, "gap_is_direct": false, "least_direct_gap_eV": 1.16, "density_g_per_cm3": 4.34, "volume_Å3_per_atom": 30.46, "magnetic_order": "none", "formation_energy_with_spin_orbit_eV_per_atom": -1.234, "band_gap_with_spin_orbit_eV": 0.8, "least_direct_gap_with_spin_orbit_eV": 1.09, "dimensions_of_bonding": 3, "is_polar": true, "nearest_neighbours_Å": {"Mg–As": 2.75, "Mg–Sb": 2.8, "Ca–As": 3.06, "Ba–As": 3.44}, "neighbours": {"Ba": "2 As at 3.44 Å, 4 Sb (2 at 3.51, 1 at 3.56 and 1 at 3.71 Å) and 1 Ca at 3.73 Å", "Ca": "4 As (2 at 3.06 and 2 at 3.15 Å) and 1 Sb at 3.15 Å [CaAs₄, all to one side, with angles of 82, 94, 97 and 163°]", "Mg": "2 As at 2.75 and 2.77 Å and 2 Sb at 2.80 Å [MgAs₂Sb₂ tetrahedron, angles 95 to 113°]", "Sb": "2 Mg at 2.80 Å (110° apart), 1 Ca at 3.15 Å and 4 Ba (2 at 3.51, 1 at 3.56 and 1 at 3.71 Å)", "As": "2 Mg at 2.75 and 2.77 Å (124° apart), 4 Ca (2 at 3.06 and 2 at 3.15 Å) and 2 Ba at 3.44 Å"}, "shortest_distances_of_other_pairs_Å": {"Ca–Mg": 3.26, "Ca–Ca": 3.68}, "lowest_mixture_of_other_formulas": [{"formula": "BaCaMgAs2", "space_group": "Cmc2_1", "share_of_atoms": 0.5, "formation_energy_eV_per_atom": -1.319, "structure_is_from": "OQMD"}, {"formula": "BaCaMgSb2", "space_group": "Cmc2_1", "share_of_atoms": 0.5, "formation_energy_eV_per_atom": -1.165, "structure_is_by_analogy": true}], "energy_above_that_mixture_meV_per_atom": 8}, "structure": {"cell": {"a": 4.596, "b": 18.399, "c": 7.204}, "sites": [["Ba", "4a", 0, 0.1913, 0], ["Ca", "4a", 0, 0.0203, 0.2775], ["Mg", "4a", 0, 0.4113, 0.117], ["Sb", "4a", 0, 0.1648, 0.511], ["As", "4a", 0, 0.4478, 0.4893]], "relaxed_in": "r²SCAN+rVV10", "before_relaxation": {"source": "a calculated one from the Open Quantum Materials Database", "space_group": "Cmc2_1", "cell": {"a": 4.632, "b": 18.554, "c": 7.265}, "sites": [["Ba", "4a", 0, 0.1912, 0], ["Ca", "4a", 0, 0.0199, 0.2828], ["Mg", "4a", 0, 0.4112, 0.1202], ["Sb", "4a", 0, 0.165, 0.5119], ["As", "4a", 0, 0.4477, 0.4935]]}}, "notes_on_the_results": {"notes": ["Through its 4 As, Ca shares edges with 4 Ca, and corners with 4 Ca (Ca–As–Ca 143°). That count leaves out Ba, Mg and Sb.", "The formation energy is relative to bcc Ba, fcc Ca, hcp Mg, rhombohedral Sb and grey As.", "No moments survive from a start with parallel spins.", "The band gap is indirect, from Γ to the zone-boundary point k = (0, 1, 0). The least direct gap lies at a point near k = (0, 0.49, 0). Here k is in the reciprocal axes of the conventional cell."]}, "run_times": {"relaxation_and_ground_state": ["The learned potential PET-MAD, first guess at the structure, which DFT may not use (10 atoms): 8 s on 4 vCPUs (AMD EPYC).", "r²SCAN+rVV10 single point, 3 runs (10 atoms): from 14 s (48 k-points) to 24 s (120 k-points) on 4 vCPUs (AMD EPYC), summing to 62 s.", "r²SCAN+rVV10 relaxation (10 atoms, 60 k-points, 5 steps): 13 s on 16 vCPUs (AMD EPYC).", "r²SCAN+rVV10 single point with band energies (10 atoms, 120 k-points, bands at 102 k-points): 19 s on 16 vCPUs (AMD EPYC).", "r²SCAN+rVV10 single point with band energies, 2 runs (10 atoms, 120 k-points): 23 s (bands at 14 k-points) and 24 s (bands at 18 k-points) on 4 vCPUs (AMD EPYC).", "r²SCAN+rVV10+SOC single point with band energies (10 atoms, 48 k-points, bands at 13 k-points): 24 s on 16 vCPUs (AMD EPYC).", "Together these used 23 vCPU-minutes."]}}